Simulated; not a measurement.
{"formula": "Si", "space_group": "Cmcm", "property": "shifts of the vibrations at Γ with pressure", "method": {"name": "harmonic modes at Γ, from force constants by perturbation theory in r²SCAN, in cells with 2% less and more volume, with the shape and atoms relaxed", "program": "The DFT code, with our own scripts for the modes and their slopes", "known_error": "In our tests on 14 insulators without moments, half of 62 measured slopes, all under 10 cm⁻¹ per GPa, were met within 0.4, and nine in ten within 1.1."}, "notes": ["A Grüneisen parameter is −d ln ν/d ln V, and a slope is that times the frequency over the bulk modulus, both at zero pressure and 0 K.", "In our tests, two codes' Grüneisen parameters differed by up to 0.15 for lines above 170 cm⁻¹, and mostly by up to 0.4 for those from 90 to 150, and none under 90 was compared. For a line near 90 cm⁻¹ that pressure softens fast, they were −5.9 and −4.4.", "Polar modes are taken at their transverse frequencies."], "caution": "The crystal's structure or ground state is in some doubt; see the notes after the results.", "values": {"highest_mode_slope_cm-1_per_GPa": 9.4, "highest_mode_gruneisen_parameter": 1.48, "least_gruneisen_parameter_of_modes_from_50_cm-1": -3.4, "modes": [{"frequency_cm-1": 59, "symmetry": "B1u", "allowed_in": "infrared", "gruneisen_parameter": -2.8, "slope_cm-1_per_GPa": -2.0}, {"frequency_cm-1": 71, "symmetry": "Au", "allowed_in": "neither Raman nor infrared", "gruneisen_parameter": -1.4, "slope_cm-1_per_GPa": -1.2}, {"frequency_cm-1": 114, "symmetry": "B3u", "allowed_in": "infrared", "gruneisen_parameter": -2.9, "slope_cm-1_per_GPa": -3.9}, {"frequency_cm-1": 116, "symmetry": "Au", "allowed_in": "neither Raman nor infrared", "gruneisen_parameter": -3.4, "slope_cm-1_per_GPa": -4.7}, {"frequency_cm-1": 131, "symmetry": "B1g", "allowed_in": "Raman", "gruneisen_parameter": -0.6, "slope_cm-1_per_GPa": -0.9}, {"frequency_cm-1": 131, "symmetry": "B2g", "allowed_in": "Raman", "gruneisen_parameter": -1.9, "slope_cm-1_per_GPa": -2.9}, {"frequency_cm-1": 166, "symmetry": "Ag", "allowed_in": "Raman", "gruneisen_parameter": 0.1, "slope_cm-1_per_GPa": 0.3}, {"frequency_cm-1": 168, "symmetry": "B2u", "allowed_in": "infrared", "gruneisen_parameter": 1.1, "slope_cm-1_per_GPa": 2.2}, {"frequency_cm-1": 176, "symmetry": "B3g", "allowed_in": "Raman", "gruneisen_parameter": -0.3, "slope_cm-1_per_GPa": -0.6}, {"frequency_cm-1": 178, "symmetry": "B2u", "allowed_in": "infrared", "gruneisen_parameter": -0.86, "slope_cm-1_per_GPa": -1.8}, {"frequency_cm-1": 202, "symmetry": "B1u", "allowed_in": "infrared", "gruneisen_parameter": -0.56, "slope_cm-1_per_GPa": -1.4}, {"frequency_cm-1": 255, "symmetry": "B3g", "allowed_in": "Raman", "gruneisen_parameter": 0.65, "slope_cm-1_per_GPa": 2.0}, {"frequency_cm-1": 304, "symmetry": "B1u", "allowed_in": "infrared", "gruneisen_parameter": 0.49, "slope_cm-1_per_GPa": 1.8}, {"frequency_cm-1": 376, "symmetry": "Ag", "allowed_in": "Raman", "gruneisen_parameter": 0.64, "slope_cm-1_per_GPa": 2.9}, {"frequency_cm-1": 399, "symmetry": "B3g", "allowed_in": "Raman", "gruneisen_parameter": 0.48, "slope_cm-1_per_GPa": 2.3}, {"frequency_cm-1": 405, "symmetry": "Ag", "allowed_in": "Raman", "gruneisen_parameter": 1.19, "slope_cm-1_per_GPa": 5.8, "kinetic_energy_and_motion": "stretches Si–Si"}, {"frequency_cm-1": 414, "symmetry": "B2u", "allowed_in": "infrared", "gruneisen_parameter": 1.45, "slope_cm-1_per_GPa": 7.2, "kinetic_energy_and_motion": "stretches Si–Si"}, {"frequency_cm-1": 423, "symmetry": "B1u", "allowed_in": "infrared", "gruneisen_parameter": 1.25, "slope_cm-1_per_GPa": 6.3, "kinetic_energy_and_motion": "stretches Si–Si"}, {"frequency_cm-1": 431, "symmetry": "B3g", "allowed_in": "Raman", "gruneisen_parameter": 0.65, "slope_cm-1_per_GPa": 3.3, "kinetic_energy_and_motion": "stretches Si–Si"}, {"frequency_cm-1": 436, "symmetry": "B2u", "allowed_in": "infrared", "gruneisen_parameter": 1.46, "slope_cm-1_per_GPa": 7.6, "kinetic_energy_and_motion": "stretches Si–Si"}, {"frequency_cm-1": 448, "symmetry": "B2g", "allowed_in": "Raman", "gruneisen_parameter": 0.87, "slope_cm-1_per_GPa": 4.7, "kinetic_energy_and_motion": "stretches Si–Si"}, {"frequency_cm-1": 449, "symmetry": "B1g", "allowed_in": "Raman", "gruneisen_parameter": 0.88, "slope_cm-1_per_GPa": 4.7, "kinetic_energy_and_motion": "stretches Si–Si"}, {"frequency_cm-1": 449, "symmetry": "Ag", "allowed_in": "Raman", "gruneisen_parameter": 1.05, "slope_cm-1_per_GPa": 5.6, "kinetic_energy_and_motion": "stretches Si–Si"}, {"frequency_cm-1": 461, "symmetry": "B3g", "allowed_in": "Raman", "gruneisen_parameter": 1.07, "slope_cm-1_per_GPa": 5.9, "kinetic_energy_and_motion": "stretches Si–Si"}, {"frequency_cm-1": 474, "symmetry": "B3u", "allowed_in": "infrared", "gruneisen_parameter": 1.33, "slope_cm-1_per_GPa": 7.5, "kinetic_energy_and_motion": "stretches Si–Si"}, {"frequency_cm-1": 481, "symmetry": "Ag", "allowed_in": "Raman", "gruneisen_parameter": 1.11, "slope_cm-1_per_GPa": 6.3, "kinetic_energy_and_motion": "stretches Si–Si"}, {"frequency_cm-1": 482, "symmetry": "Au", "allowed_in": "neither Raman nor infrared", "gruneisen_parameter": 1.18, "slope_cm-1_per_GPa": 6.8, "kinetic_energy_and_motion": "stretches Si–Si"}, {"frequency_cm-1": 486, "symmetry": "B1g", "allowed_in": "Raman", "gruneisen_parameter": 1.21, "slope_cm-1_per_GPa": 7.0, "kinetic_energy_and_motion": "stretches Si–Si"}, {"frequency_cm-1": 500, "symmetry": "B2g", "allowed_in": "Raman", "gruneisen_parameter": 1.05, "slope_cm-1_per_GPa": 6.2, "kinetic_energy_and_motion": "stretches Si–Si"}, {"frequency_cm-1": 504, "symmetry": "B1u", "allowed_in": "infrared", "gruneisen_parameter": 1.36, "slope_cm-1_per_GPa": 8.2, "kinetic_energy_and_motion": "stretches Si–Si"}, {"frequency_cm-1": 514, "symmetry": "B3g", "allowed_in": "Raman", "gruneisen_parameter": 1.18, "slope_cm-1_per_GPa": 7.2, "kinetic_energy_and_motion": "stretches Si–Si"}, {"frequency_cm-1": 531, "symmetry": "Ag", "allowed_in": "Raman", "gruneisen_parameter": 1.38, "slope_cm-1_per_GPa": 8.8, "kinetic_energy_and_motion": "stretches Si–Si"}, {"frequency_cm-1": 536, "symmetry": "B2u", "allowed_in": "infrared", "gruneisen_parameter": 1.48, "slope_cm-1_per_GPa": 9.4, "kinetic_energy_and_motion": "stretches Si–Si"}], "bulk_modulus_GPa": 84, "percent_change_of_axes_for_1_percent_of_volume": {"a": 0.35, "b": 0.26, "c": 0.39}}, "measured": ["Measured: bulk modulus 91 GPa (powder, synchrotron X-ray diffraction in a diamond anvil cell)."], "structure": {"cell": {"a": 3.83, "b": 10.719, "c": 12.685}, "sites": [["Si", "8f", 0, 0.0287, 0.0906], ["Si", "8f", 0, 0.2427, 0.0549], ["Si", "8f", 0, 0.4287, 0.1573]], "relaxed_in": "r²SCAN", "starting_structure": "a calculated one from the Materials Project"}, "ground_state": {"method": "r²SCAN", "program": "dft", "energy_above_hull_meV_per_atom": 110, "magnetic_order": "none"}, "notes_on_the_results": {"notes": ["A separate calculation of its harmonic spectrum, by frozen waves, found no imaginary mode at its own wavevectors.", "The remaining notes are on the crystal's structure and ground state.", "Another structure of this formula, a measured one (COD 4104917) in space group Fd-3m, lies 110 meV per atom below the crystal.", "At its size, the gap in r²SCAN is typically 20 to 40% too narrow, by our tests, and can be under half the real one."]}, "run_times": {"this_property": ["r²SCAN relaxation in a fixed cell, 6 runs (12 atoms, 180 k-points): from 7 s (1 step) to 12 s (4 steps) on 16 vCPUs (AMD EPYC), summing to 57 s.", "r²SCAN DFPT Γ-point phonons with their ground state, 4 runs (12 atoms): from 24 s (180 k-points) to 60 s (648 k-points) on 16 vCPUs (AMD EPYC), summing to 3.3 min.", "Together these used 68 vCPU-minutes."]}}